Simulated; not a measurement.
{"formula": "CdInPS", "space_group": "R3m", "property": "point defect", "of": {"defect": "C on P's site"}, "method": {"name": "HSE06 supercell at one k-point, with the atoms held where r²SCAN+rVV10 left them after a search in PBEsol, and corrected for its size", "program": "VASP 6.6.1, with our DFT code for the band gap and the permittivities, and pydefect 0.10.1 for the correction"}, "notes": ["Charges from +1 to −1 were calculated, in a supercell of 48 atoms whose images lie 11.0 Å apart. There, at one mean-value k-point, away from Γ, VASP relaxed ten defect structures with PBEsol, and then, with r²SCAN+rVV10, the best at each charge that the defect held. A relaxation stops, often at its first step in the second functional, once it is predicted to gain under 4 meV more in the first or 8 meV in the second, and that gain is counted. One that runs out of steps may have up to 50 meV left. The size correction (after Kumagai and Oba) uses a static permittivity of 10.6 to 10.8 by axis.", "Only the nearest neighbours are listed, so longer bonds may be left out.", "The remaining notes are on the crystal's structure and ground state.", "The gap in r²SCAN+rVV10 is typically 20 to 30% too narrow, by our tests."], "caution": "Some of these results are doubtful; see the notes after them.", "values": {"host_band_gap_eV": 1.58, "stable_charges": [0, -1], "transition_levels": [{"charges": "0/-1", "above_valence_band_eV": null, "below_conduction_band_eV": null}]}, "structure": {"cell": {"a": 4.148, "c": 20.371}, "sites": [["Cd", "3a", 0, 0, 0], ["In", "3a", 0, 0, 0.4966], ["P", "3a", 0, 0, 0.1242], ["S", "3a", 0, 0, 0.6208]], "relaxed_in": "r²SCAN+rVV10", "starting_structure": "a calculated one, made by putting other elements into a structure from the Materials Project or the Crystallography Open Database and relaxing it with the learned potential PET-OMat"}, "ground_state": {"method": "r²SCAN+rVV10", "program": "our DFT code", "energy_above_hull_meV_per_atom": 12, "magnetic_order": "none"}, "notes_on_the_results": {"notes": ["VASP then ran HSE06 on two of the defect's structures and on the perfect cell, with the atoms held. Those are the states that were stable in r²SCAN or might become so, and the hybrid hasn't tested any other charge. The valence-band top is the perfect cell's highest level, moved by r²SCAN's step from its k-point to the true top, and the gap of 1.6 eV is HSE06's by our DFT code.", "A carrier is widely spread in the hybrid. In so small a cell its exchange with itself and the size correction then make its level too deep, so that isn't settled. In our tests such acceptors came out 0.15 to 0.35 eV deeper than measured.", "As the Fermi level rises through the gap, the defect's charge goes from 0 to −1. (0/−1) isn't settled, and came out 0.13 eV above the valence-band top and 1.44 eV below the conduction-band bottom. No positive state was found to be stable in the gap.", "Counting from the valence-band top, the study from r²SCAN+rVV10's energies, in the same gap, has (0/−1) shallow, about 0.056 eV from the valence-band top by a hydrogen-like model.", "At a charge of −1, it has 3 In at 2.19 Å and 1 Cd at 2.23 Å, where P had 3 In at 2.52 Å and 1 Cd at 2.53 Å. At a charge of 0, with one unpaired electron and 33% of the atoms' spin on one C and three P, it has 3 In at 2.20 Å and 1 Cd at 2.23 Å, where P had 3 In at 2.52 Å and 1 Cd at 2.53 Å.", "At a charge of 0 a carrier has a wide orbital, which in so small a cell gains up to 0.11 eV too much by exchange with itself, so it may be bound that much less."], "on_the_method": {"known_error": "Only two deep acceptors' levels were checked, which were 0.06 and 0.13 eV deeper than measured."}}, "run_times": {"this_property": ["Our DFT code, r²SCAN single point, 2 runs (4 atoms): 5 s (108 k-points) and 9 s (392 k-points) on 4 vCPUs (AMD EPYC).", "Our DFT code, r²SCAN single point with band energies, 2 runs (4 atoms, 108 k-points): 5 s (bands at 3 k-points) and 8 s (bands at 68 k-points) on 4 vCPUs (AMD EPYC).", "Our DFT code, HSE06 single point (4 atoms, 196 k-points): 12 s on 16 vCPUs (AMD EPYC).", "Our DFT code, r²SCAN single point with band energies (4 atoms, 196 k-points, bands at 4 k-points): 5 s on 4 vCPUs (AMD EPYC 9R45).", "Our DFT code, r²SCAN DFPT Γ-point phonons, permittivity and Born charges with their ground state (4 atoms, 256 k-points, 864-point k-mesh for the density and further k-points of its own for the field's response): 62 s on 4 vCPUs (Intel Xeon 6975P-C).", "pydefect, finite-size charge corrections, 11 runs: 2 to 5 s each on 4 vCPUs (AMD EPYC), summing to 28 s.", "Its runs, timed or not, include those on the perfect crystal, and the semilocal search for the defect's structures."]}}